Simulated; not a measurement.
{"formula": "HgGa2Te4", "space_group": "I-4", "property": "dielectric response", "method": {"name": "r²SCAN perturbation theory for the field, and r²SCAN+rVV10 finite displacements for the vibrations, at 0 K", "program": "dft", "known_error": "In our tests against measurements, in r²SCAN, electronic permittivities of main-group and closed-shell compounds were typically 4% too high (65 crystals), and static ones under 20 were 4% off (85, mostly measured at room temperature)."}, "notes": ["In our tests on crystals that have gaps under 1.5 eV and no Pb or Bi, the electronic permittivity was up to 40% off.", "The indices and the reflectance, at normal incidence, hold well below the gap and above the vibrations, and the polarisability is by Clausius and Mossotti's relation. A single permittivity is a mean over directions, and the single index and the reflectance follow from the mean electronic permittivity. The principal indices are listed lowest first, and the birefringence is their spread.", "Tensors have x along a and y in the plane of a and b, and a Born tensor is that of the atom at its site's listed position, with a row for each direction of the field. An element's sites are numbered in the structure's order.", "The listed frequencies are harmonic, at Γ and transverse, with each degenerate set given once. Stability away from Γ wasn't calculated.", "The static permittivity is for a cell that keeps its shape, so it leaves out any part from a piezoelectric strain.", "The values leave out spin–orbit coupling.", "The remaining notes are on the crystal's structure and ground state.", "Without spin–orbit coupling, a narrow gap in r²SCAN+rVV10 of a compound of Sb, Te, Hg or Tl can be too wide as well as too narrow.", "With spin–orbit coupling a gap in r²SCAN+rVV10 is usually too narrow, so it needn't be nearer the real one than the gap without."], "caution": "Some of these results are doubtful; see the notes after them.", "structure": {"cell": {"a": 6.147, "c": 11.787}, "sites": [["Hg", "2a", 0, 0, 0], ["Ga", "2b", 0, 0, 0.5], ["Ga", "2c", 0, 0.5, 0.25], ["Te", "8g", 0.2223, 0.2491, 0.6392]], "relaxed_in": "r²SCAN+rVV10", "starting_structure": "a calculated one from the Materials Project"}, "values": {"static_permittivity": 13.8, "electronic_permittivity": 10.0, "ionic_permittivity": 3.81, "refractive_index": 3.16, "principal_refractive_indices": [3.142, 3.176, 3.176], "birefringence": 0.034, "reflectance_below_the_gap": 0.27, "electronic_polarisability_Å3_per_formula_unit": 39.9, "static_permittivity_tensor": [[14.1, 0, 0], [0, 14.1, 0], [0, 0, 13.3]], "electronic_permittivity_tensor": [[10.1, 0, 0], [0, 10.1, 0], [0, 0, 9.87]], "born_charges_e": [{"site": "Hg", "mean": 2.68, "tensor": [[2.8, -0.29, 0], [0.29, 2.8, 0], [0, 0, 2.42]]}, {"site": "Ga1", "mean": 2.55, "tensor": [[2.57, 0.59, 0], [-0.59, 2.57, 0], [0, 0, 2.52]]}, {"site": "Ga2", "mean": 2.58, "tensor": [[2.45, 0.04, 0], [-0.04, 2.45, 0], [0, 0, 2.82]]}, {"site": "Te", "mean": -1.95, "tensor": [[-2.13, -0.57, -0.4], [-0.4, -1.78, 0.38], [-0.41, 0.56, -1.94]]}], "infrared_active_frequencies_cm-1": [42, 49, 73, 92, 122, 138, 174, 194, 207, 219], "permittivity_that_each_adds": [0.94, 0.11, 0.0, 0.13, 0.68, 0.38, 0.4, 0.57, 0.46, 0.13], "other_optical_frequencies_cm-1": [104, 130, 141], "highest_polar_longitudinal_frequency_cm-1": 225}, "ground_state": {"method": "r²SCAN+rVV10", "program": "dft", "energy_above_hull_meV_per_atom": 0, "magnetic_order": "none"}, "notes_on_the_results": {"notes": ["The least direct gap is only 1.15 eV in r²SCAN+rVV10, whose gaps are usually too narrow, so the electronic permittivity and the figures that grow with it may be too large. In our tests r²SCAN's ε∞ was 7% above measurement in GaAs, but 29% in Cu₂O, whose band edge has d states.", "Of the 3.81 that the ions add to the mean permittivity, 0.94 comes from the vibration at 42 cm⁻¹ (kinetic energy 46% Hg and 45% Te), 0.68 from that at 122 cm⁻¹ (71% Te and 27% Hg) and 0.57 from that at 194 cm⁻¹ (65% Ga and 35% Te). The polar vibrations' mean frequency, weighted by what each adds and taken over inverse squares, is 73 cm⁻¹.", "The lowest optical vibration's kinetic energy is 46% Hg and 45% Te, and the highest one's 72% Ga and 28% Te."]}, "run_times": {"this_property": ["r²SCAN+rVV10 finite-difference Γ-point phonons with their ground state (7 atoms, 5×5×5 k-mesh): 6 s on one H100 GPU.", "r²SCAN DFPT permittivity and Born charges with their ground state (7 atoms, 5×5×5 k-mesh, 7×7×7 k-mesh for the density and further k-points of its own for the field's response): 52 s on 16 vCPUs (AMD EPYC).", "Together these used 14 vCPU-minutes and 6 s of an H100."]}}